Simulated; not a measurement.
{"material": "amorphous Mo₅₇W₄₃", "nominal_atomic_percent": {"Mo": 57.0, "W": 43.0}, "how_its_cells_were_made": "The learned potential PET-MAD-S 1.6 cooled 6 melts of about 100 atoms (starting temperature 2600 to 2900 K) at 21 to 190 K/ps, with its pressure corrected to DFT's, to 45% of their starting temperature, and then to 300 K in a few ps. VASP, in r²SCAN at one k-point, without spin, then relaxed each glass's atoms and volume at 0 K. So fast a quench leaves more disorder than a real glass has, and the composition may really crystallise or unmix.", "cell": "Number 6 of 6. One cell's values scatter about the glass's.", "atoms_in_the_cell": {"Mo": 57, "W": 43}, "structure": {"method": "A learned potential's quench, relaxed in r²SCAN by VASP.", "cubic_cell_side_angstrom": 11.767, "positions_angstrom": {"Mo": [[1.72, 8.46, 9.18], [8.16, 1.96, 3.54], [6.73, 0.32, 2.1], [10.49, 0.89, 4.12], [2.4, 11.16, 1.3], [7.74, 4.65, 2.99], [9.9, 5.07, 6.35], [1.82, 1.18, 8.33], [5.86, 11.49, 8.34], [7.57, 2.96, 0.89], [8.98, 11.44, 8.76], [6.59, 3.48, 10.12], [3.01, 7.04, 3.9], [9.49, 3.7, 8.6], [4.5, 1.93, 9.41], [7.82, 11.76, 6.0], [10.2, 3.77, 1.46], [10.9, 6.22, 0.45], [4.79, 1.37, 0.34], [1.31, 8.49, 1.81], [11.58, 8.73, 11.11], [7.24, 9.84, 10.48], [4.07, 6.66, 10.27], [10.34, 8.71, 8.57], [4.3, 5.38, 5.85], [9.19, 0.83, 1.46], [7.09, 4.77, 7.53], [7.48, 9.29, 8.12], [5.6, 6.23, 2.86], [11.74, 10.88, 8.61], [10.4, 8.2, 2.21], [1.45, 4.14, 0.73], [6.03, 5.16, 0.46], [1.13, 10.99, 10.9], [2.97, 3.32, 7.11], [8.23, 6.41, 1.06], [3.96, 3.93, 11.65], [10.34, 3.48, 4.44], [3.76, 11.24, 10.23], [7.61, 8.9, 5.73], [0.16, 6.62, 7.01], [6.72, 6.81, 9.9], [0.85, 2.35, 5.73], [7.02, 0.56, 10.94], [3.39, 6.47, 1.16], [3.97, 8.94, 2.4], [5.39, 2.65, 7.05], [9.02, 7.96, 10.78], [6.14, 9.9, 3.42], [2.41, 5.97, 8.09], [5.3, 7.87, 4.83], [0.34, 3.84, 7.78], [0.83, 5.89, 2.45], [5.24, 10.47, 0.61], [10.32, 1.51, 7.09], [7.83, 7.84, 3.18], [9.92, 10.56, 6.29]], "W": [[2.78, 2.06, 1.84], [6.05, 3.83, 4.77], [5.44, 2.77, 2.44], [1.51, 6.39, 11.06], [9.99, 10.99, 11.09], [1.55, 4.97, 5.17], [8.97, 10.4, 3.62], [2.11, 1.66, 11.04], [0.58, 7.48, 4.47], [3.43, 4.57, 2.88], [11.14, 6.22, 9.4], [0.73, 11.62, 6.14], [4.16, 0.08, 3.11], [4.73, 4.72, 8.79], [3.09, 8.83, 11.47], [5.2, 10.09, 6.3], [11.41, 1.5, 9.62], [8.75, 6.79, 7.95], [3.4, 2.65, 4.54], [0.47, 9.11, 6.61], [0.74, 3.15, 3.13], [3.33, 0.54, 5.97], [1.38, 0.54, 3.6], [8.73, 5.05, 10.67], [11.7, 1.5, 0.77], [7.51, 6.1, 5.29], [7.53, 1.78, 8.39], [5.73, 7.24, 7.43], [8.23, 2.76, 5.94], [2.62, 9.84, 4.64], [9.21, 2.07, 10.81], [9.92, 7.93, 5.28], [5.79, 1.01, 4.88], [4.76, 9.06, 9.13], [11.63, 10.0, 4.07], [8.14, 9.88, 1.14], [2.77, 10.4, 7.71], [2.19, 3.94, 9.66], [5.89, 7.98, 0.48], [2.96, 7.96, 6.54], [10.09, 5.91, 3.46], [11.21, 10.76, 1.62], [11.34, 3.87, 10.7]]}}, "density": {"method": "The volume that VASP's r²SCAN gave after the learned potential's quench.", "known_error": "Against 31 measured amorphous metals it was 3% high on average, and its root-mean-square error in a change was 9%.", "g_per_cm3": 13.6}, "resistivity": {"method": "Calculated by the Kubo–Greenwood formula, in r²SCAN without spin, by our plane-wave PAW DFT code, at 500 eV on a shifted 3×3×3 mesh. The formula's delta function is broadened to a half-width of 0.1 eV at 1/e of its height. The conductivity is averaged over the axes. The structure is VASP's relaxed one, with no thermal motion, so the temperature enters only by the Fermi function. Spin–orbit coupling, localisation beyond the cell, and a real sample's impurities, voids and surfaces are left out.", "known_error": "It narrowly missed our bar on 93 measured amorphous metals with under 40% of Mn, Fe and Co. It was about 10% low on average, and the root-mean-square error of the logarithm was 26% (32% among films), against 53% for one constant. By a split made afterwards, the 71 that are based on transition metals give 21% against 28%, with 83% of clearly different pairs in the right order, where our bar is 85%. All ten that measure over 300 µΩ cm came out at 0.4 to 0.7 of that. Only one of the 93 held nitrogen, and none was a boride or phosphide of an early transition metal.", "at_300_k_microohm_cm": 115.0, "at_other_broadenings_microohm_cm": {"0.05 eV": 109.0, "0.2 eV": 113.0, "0.4 eV": 111.0}, "notes_on_the_results": {"cautions": ["Among the checked alloys that were calculated at 100 to 200 µΩ cm, one constant did as well as this method (22%), so a small difference from another such alloy may not be real."]}}, "density_of_states": {"method": "Our sums over the same levels, in r²SCAN without spin, by our plane-wave PAW DFT code, each broadened by exp(−x²/s²) with s = 0.15 eV, and counting both spins.", "known_error": "It wasn't checked against measurements. A measured Sommerfeld coefficient is larger than the bare one, by the electrons' coupling to vibrations and spins.", "at_the_fermi_level_per_ev_and_atom": 0.76}, "run_times": ["r²SCAN ground state and Kubo–Greenwood sums in our DFT code (100 atoms): 273 s on 16 vCPUs (AMD EPYC)."]}